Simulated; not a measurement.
{"material": "Al(001) on PtSi(111) (MnP structure)", "family": "metal films on ceramics with which they would react", "design": {"metal": "Al(001)", "substrate": "PtSi(111)"}, "interface": "Al(001) on PtSi(111) (MnP structure)", "metal_structure": "fcc", "model": "A clean film on a clean face, at 0 K. It is strained to a common cell with at least six of its atoms to a layer, and never to a smaller one or a multiple of that, even where the two lattices match, so it usually meets the face at many different sites. The work of adhesion is the work to part them, or twice the metal's surface energy if that is less. The contact angle follows from it by the Young–Dupré equation.", "method": "r²SCAN+rVV10 with PAW at 450 eV, in the DFT code. The learned potential PET-MAD searched for the face's reconstruction and the film's placing, and DFT relaxed the lowest that it found, with the ceramic's lower half held and the film's outer layers rigid. There is no dipole correction. Each material's crystal and surface energy, and an insulator's band edges, were calculated once beforehand, and aren't among this design's timed runs.", "check_against_measurements": {"summary": "This method failed its check. On 45 pairs that would react, changes in the work of adhesion were 1.3 J/m² from those of liquid drops, mostly read at second hand, where 0.45 was allowed and predicting none gives 0.94. Under half of the large changes had the right sign. The drops' works were divided by 0.78, for temperature. A real drop lies on the products of its reaction, while this film lies on the unreacted crystal. The angle was not scored, and the height and any barrier are unchecked.", "properties": {}}, "work_of_adhesion_J_per_m2": 2.39, "work_to_part_J_per_m2": 2.43, "work_to_part_before_sides_relax_J_per_m2": 3.02, "work_to_part_by_PET_MAD_J_per_m2": 2.07, "given_back_as_sides_relax_J_per_m2": {"film": 0.17, "ceramic": 0.42}, "contact_angle_degrees": 0, "metal_surface_energy_J_per_m2": 1.2, "ceramic_surface_energy_mean_of_both_faces_J_per_m2": 1.62, "first_layer_above_highest_ceramic_atom_angstrom": 1.51, "first_layer_to_nearest_ceramic_atom": {"Al–Pt": {"least_angstrom": 2.39, "mean_angstrom": 2.58, "film_atoms": 11, "film_atoms_near_the_least": 10, "near_means_within_angstrom": 0.35}, "Al–Si": {"least_angstrom": 2.53, "mean_angstrom": 2.79, "film_atoms": 11, "film_atoms_near_the_least": 8, "near_means_within_angstrom": 0.35}}, "in_the_top_angstrom_of_a_cell_of_the_bare_face": "3 Pt and 3 Si", "area_angstrom2": 88.7, "film_principal_strains": [0.0557, -0.04], "angle_as_laid_between_film_shortest_in_plane_bond_and_face_shortest_repeat_degrees": 24.4, "k_mesh": [4, 2, 1], "crystals": ["PtSi is indexed in Pnma, with a = 5.602 Å, b = 3.598 Å, c = 5.934 Å, as DFT relaxed it. It started from the Crystallography Open Database's entry 2106969, which PET-MAD relaxed first."], "structure_relaxed_by_PET_MAD": {"cell_angstrom": [[6.658, 0.0, 0.0], [2.769, 13.324, 0.0], [0.0, 0.0, 28.401]], "elements": ["Pt", "Pt", "Si", "Si", "Pt", "Pt", "Si", "Si", "Si", "Si", "Pt", "Pt", "Si", "Si", "Pt", "Pt", "Pt", "Pt", "Si", "Si", "Pt", "Pt", "Si", "Si", "Si", "Si", "Pt", "Pt", "Si", "Si", "Pt", "Pt", "Pt", "Pt", "Si", "Si", "Pt", "Pt", "Si", "Si", "Si", "Si", "Pt", "Pt", "Si", "Si", "Pt", "Pt", "Pt", "Pt", "Si", "Si", "Pt", "Pt", "Si", "Si", "Si", "Si", "Pt", "Pt", "Si", "Si", "Pt", "Pt", "Al", "Al", "Al", "Al", "Al", "Al", "Al", "Al", "Al", "Al", "Al", "Al", "Al", "Al", "Al", "Al", "Al", "Al", "Al", "Al", "Al", "Al", "Al", "Al", "Al", "Al", "Al", "Al", "Al", "Al", "Al", "Al", "Al", "Al", "Al", "Al", "Al", "Al", "Al", "Al", "Al", "Al", "Al", "Al"], "positions_angstrom": [[6.367, 6.49, 5.5], [4.423, 13.152, 5.5], [4.056, 5.944, 5.728], [8.77, 12.606, 5.728], [4.206, 0.935, 6.179], [2.261, 7.597, 6.179], [5.86, 2.681, 6.113], [3.916, 9.343, 6.113], [1.598, 2.088, 5.836], [6.312, 8.749, 5.836], [3.238, 3.707, 6.345], [7.952, 10.369, 6.345], [1.461, 5.281, 6.524], [6.174, 11.943, 6.524], [5.624, 4.694, 7.447], [3.679, 11.356, 7.447], [6.607, 0.835, 7.76], [4.662, 7.497, 7.76], [4.127, 0.504, 8.471], [2.183, 7.166, 8.471], [2.303, 2.1, 8.751], [7.017, 8.762, 8.751], [3.786, 3.994, 8.802], [8.5, 10.656, 8.802], [6.461, 2.941, 8.902], [4.517, 9.603, 8.902], [1.311, 4.856, 9.015], [6.024, 11.518, 9.015], [6.176, 6.468, 9.291], [4.232, 13.13, 9.291], [3.64, 6.087, 10.049], [8.354, 12.748, 10.049], [4.674, 2.161, 10.376], [2.726, 8.814, 10.39], [2.138, 1.808, 11.177], [6.883, 8.444, 11.154], [6.992, 3.438, 11.461], [5.102, 10.093, 11.362], [1.872, 5.327, 11.567], [6.594, 12.023, 11.572], [4.521, 4.282, 11.592], [2.573, 10.946, 11.548], [6.01, 6.165, 11.765], [4.087, 12.793, 11.722], [6.161, 1.122, 12.054], [4.217, 7.784, 12.058], [3.678, 0.836, 12.729], [1.761, 7.463, 12.757], [2.784, 3.653, 13.095], [7.497, 10.239, 13.033], [6.93, 3.076, 13.915], [4.911, 9.751, 13.735], [5.294, 4.73, 14.553], [3.268, 11.383, 14.268], [5.044, 12.9, 14.39], [6.622, 6.743, 14.289], [2.451, 5.639, 14.43], [7.33, 12.166, 14.522], [6.01, 0.768, 14.521], [4.069, 7.424, 14.601], [4.276, 2.462, 14.769], [2.262, 9.123, 14.704], [1.989, 1.812, 15.044], [6.432, 9.018, 15.363], [8.176, 2.831, 17.172], [5.531, 1.517, 16.961], [9.463, 0.389, 16.977], [9.671, 6.397, 16.874], [7.156, 5.162, 16.348], [11.075, 4.029, 16.896], [10.824, 9.987, 16.539], [8.259, 8.754, 17.128], [12.234, 7.386, 16.963], [9.32, 12.38, 16.61], [13.44, 11.147, 16.858], [10.207, 2.166, 18.941], [7.458, 0.839, 18.89], [4.78, -0.289, 18.855], [11.559, 5.768, 18.949], [8.964, 4.608, 18.906], [6.201, 3.38, 18.905], [12.918, 9.381, 18.958], [10.322, 8.268, 18.877], [7.559, 6.88, 18.851], [11.461, 11.726, 18.678], [8.878, 10.676, 18.842], [8.204, 2.749, 20.906], [5.532, 1.538, 20.906], [9.517, 0.327, 20.906], [9.565, 6.383, 20.906], [6.892, 5.172, 20.906], [10.877, 3.961, 20.906], [10.925, 10.017, 20.906], [8.252, 8.806, 20.906], [12.238, 7.594, 20.906], [9.613, 12.439, 20.906], [13.598, 11.228, 20.906], [10.197, 2.144, 22.901], [7.524, 0.932, 22.901], [4.851, -0.279, 22.901], [11.558, 5.777, 22.901], [8.885, 4.566, 22.901], [6.212, 3.355, 22.901], [12.918, 9.411, 22.901], [10.245, 8.2, 22.901], [7.572, 6.989, 22.901], [11.606, 11.834, 22.901], [8.933, 10.622, 22.901]]}, "structure_relaxed_by_DFT": {"cell_angstrom": [[6.658, 0.0, 0.0], [2.769, 13.324, 0.0], [0.0, 0.0, 28.401]], "elements": ["Pt", "Pt", "Si", "Si", "Pt", "Pt", "Si", "Si", "Si", "Si", "Pt", "Pt", "Si", "Si", "Pt", "Pt", "Pt", "Pt", "Si", "Si", "Pt", "Pt", "Si", "Si", "Si", "Si", "Pt", "Pt", "Si", "Si", "Pt", "Pt", "Pt", "Pt", "Si", "Si", "Pt", "Pt", "Si", "Si", "Si", "Si", "Pt", "Pt", "Si", "Si", "Pt", "Pt", "Pt", "Pt", "Si", "Si", "Pt", "Pt", "Si", "Si", "Si", "Si", "Pt", "Pt", "Si", "Si", "Pt", "Pt", "Al", "Al", "Al", "Al", "Al", "Al", "Al", "Al", "Al", "Al", "Al", "Al", "Al", "Al", "Al", "Al", "Al", "Al", "Al", "Al", "Al", "Al", "Al", "Al", "Al", "Al", "Al", "Al", "Al", "Al", "Al", "Al", "Al", "Al", "Al", "Al", "Al", "Al", "Al", "Al", "Al", "Al", "Al", "Al"], "positions_angstrom": [[6.367, 6.49, 5.5], [4.423, 13.152, 5.5], [4.056, 5.944, 5.728], [8.77, 12.606, 5.728], [4.206, 0.935, 6.179], [2.261, 7.597, 6.179], [5.86, 2.681, 6.113], [3.916, 9.343, 6.113], [1.598, 2.088, 5.836], [6.312, 8.749, 5.836], [3.238, 3.707, 6.345], [7.952, 10.369, 6.345], [1.461, 5.281, 6.524], [6.174, 11.943, 6.524], [5.624, 4.694, 7.447], [3.679, 11.356, 7.447], [6.607, 0.835, 7.76], [4.662, 7.497, 7.76], [4.127, 0.504, 8.471], [2.183, 7.166, 8.471], [2.303, 2.1, 8.751], [7.017, 8.762, 8.751], [3.786, 3.994, 8.802], [8.5, 10.656, 8.802], [6.461, 2.941, 8.902], [4.517, 9.603, 8.902], [1.311, 4.856, 9.015], [6.024, 11.518, 9.015], [6.176, 6.468, 9.291], [4.232, 13.13, 9.291], [3.64, 6.087, 10.049], [8.354, 12.748, 10.049], [4.677, 2.178, 10.363], [2.725, 8.829, 10.385], [2.125, 1.845, 11.149], [6.876, 8.476, 11.122], [6.966, 3.458, 11.445], [5.077, 10.097, 11.353], [1.843, 5.334, 11.522], [6.565, 12.024, 11.524], [4.501, 4.283, 11.6], [2.561, 10.957, 11.561], [5.96, 6.189, 11.742], [4.052, 12.822, 11.697], [6.11, 1.119, 12.026], [4.162, 7.785, 12.062], [3.621, 0.82, 12.687], [1.711, 7.444, 12.715], [2.711, 3.612, 13.024], [7.444, 10.23, 12.986], [6.836, 3.053, 13.877], [4.858, 9.746, 13.716], [5.21, 4.716, 14.472], [3.193, 11.373, 14.189], [4.966, 12.877, 14.312], [6.534, 6.716, 14.213], [2.392, 5.598, 14.381], [7.252, 12.14, 14.494], [5.912, 0.753, 14.47], [3.987, 7.397, 14.601], [4.163, 2.438, 14.741], [2.208, 9.112, 14.662], [1.878, 1.785, 14.984], [6.4, 8.952, 15.278], [8.187, 2.833, 17.105], [5.507, 1.513, 16.889], [9.385, 0.36, 16.906], [9.615, 6.385, 16.838], [7.128, 5.132, 16.237], [11.069, 4.011, 16.838], [10.804, 9.948, 16.484], [8.2, 8.778, 17.075], [12.191, 7.416, 16.933], [9.29, 12.366, 16.516], [13.386, 11.113, 16.804], [10.181, 2.147, 18.876], [7.456, 0.86, 18.848], [4.745, -0.298, 18.79], [11.547, 5.752, 18.882], [8.952, 4.59, 18.862], [6.213, 3.369, 18.829], [12.908, 9.379, 18.916], [10.298, 8.271, 18.831], [7.554, 6.874, 18.784], [11.467, 11.723, 18.646], [8.871, 10.681, 18.787], [8.193, 2.741, 20.855], [5.52, 1.53, 20.855], [9.506, 0.319, 20.855], [9.554, 6.375, 20.855], [6.881, 5.164, 20.855], [10.866, 3.952, 20.855], [10.914, 10.009, 20.855], [8.241, 8.797, 20.855], [12.227, 7.586, 20.855], [9.602, 12.431, 20.855], [13.587, 11.22, 20.855], [10.186, 2.136, 22.85], [7.513, 0.924, 22.85], [4.84, -0.287, 22.85], [11.546, 5.769, 22.85], [8.874, 4.558, 22.85], [6.201, 3.347, 22.85], [12.907, 9.403, 22.85], [10.234, 8.192, 22.85], [7.561, 6.98, 22.85], [11.594, 11.826, 22.85], [8.922, 10.614, 22.85]]}, "work_of_adhesion_is_capped": "The calculated work to part is larger than the metal's own work of cohesion, so the work of adhesion is the latter. The work to part is the interface's, and a margin of under about 0.1 J/m² doesn't settle which would break first.", "notes_on_the_results": {"warnings": ["The ceramic's top, from which the height is taken, is at its highest Pt, and 0.36 Å above the bare face's. Of the atoms in its outer 1 Å, 5 of 6 Pt have risen by 0.10 to 0.38 Å, 1 of 6 Si has risen by 0.19 Å and 2 of 6 Si have sunk by 0.28 to 0.38 Å. The rest have kept their heights within 0.1 Å.", "By PET-MAD's energies of known phases, these two would react, by 0.37 eV an atom. This is their contact before any new phase has grown."]}, "run_times": ["search of a film's placings with PET-MAD (108 atoms): 69 s on 16 vCPUs (AMD EPYC).", "r²SCAN+rVV10 relaxation of a slab, 5 runs (44 to 108 atoms): 35 to 538 s each on 16 vCPUs (Intel Xeon)."]}